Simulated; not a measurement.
{"formula": "Na4ScPa3Te8", "space_group": "R-3m", "property": "orbital make-up of the electronic states", "method": {"name": "r²SCAN+rVV10, with Löwdin's projections of the states", "program": "our DFT code", "known_error": "In our tests on 61 crystals, our DFT code and VASP agreed within 0.05 eV on a centre and 1 point on a share nine times in ten, but another choice of orbitals often changes a share by 10 to 60% of itself, and typically moves a centre by 0.1 eV, or by 0.3 for an early metal's d and 0.7 for a metal's p."}, "notes": ["Our DFT code projects the states on free atoms' orbitals, made orthogonal by Löwdin's method, and our own script averages over energy, so counts and shares are approximate.", "A shell's centre is the mean energy of the middle 80% of its filled states, over all its element's atoms, and its marks are the means around their 10% and 90% points. Its count includes its share of the bonds, so a formally empty shell has one too.", "Energies are from the valence-band top, and states are counted down to −12 eV, or −17 for Sc 3d, Pa 6d, Te 5s and Te 5p. A shell may have gaps between its marks, so its centre is a mean and needn't be a level. Weight in a distant band can pull a mark far out, and the centre too.", "In reality the 5f states of Pa are much changed by spin–orbit coupling and by correlation, which are left out, so their figures are only a rough guide.", "The shares of the highest filled and the lowest empty state are means over any states that are degenerate with them. Those within 0.3 eV can differ, since a flatter band nearby can outweigh that state.", "The rest of the states lies in shells that aren't named, such as most elements' outer s, or in no orbital, as between the atoms. Most metals' empty p shells aren't projected on, so their neighbours' counts and shares take in part of that weight.", "The d shells of Sc and Pa are wide enough to take in part of the neighbours' states, so their weight in the filled states can be too high.", "These states are calculated without spin–orbit coupling, which would split Te 5p, and could mix or swap the make-up of the band edges.", "The remaining notes are on the crystal's structure and ground state.", "Few compounds of Pa have been made, so a missing competing phase is likelier than usual.", "A partly filled 5f shell has several states in r²SCAN, and a calculation can end in one that is up to 0.1 eV per atom above the lowest, with another gap and another ranking of the magnetic orders. In our tests, r²SCAN's volumes for metals with moments on uranium, plutonium or americium ran from 6% too small to 15% too large.", "The ground state's moments on protactinium are the spins alone, without the orbital moments that spin–orbit coupling brings. The real moments on protactinium, and their order, may be quite different, and in many such metals they vanish.", "The ground state's band edges weren't searched for again with spin–orbit coupling, so its gap with that may be too wide. The ground state's two gaps alone don't show whether spin–orbit coupling has inverted the bands.", "r²SCAN+rVV10 can choose the wrong magnetic order, or give one to a crystal that really has none."], "caution": "The crystal's structure or ground state is in some doubt; see the notes after the results.", "values": {"filled_shells": {"Sc 3d": {"electrons_per_atom": 1.7, "centre_eV": -2.97, "lower_mark_eV": null, "upper_mark_eV": -0.5}, "Pa 6d": {"electrons_per_atom": 2.7, "centre_eV": null, "lower_mark_eV": null, "upper_mark_eV": -0.3}, "Pa 5f": {"electrons_per_atom": 1.9, "centre_eV": -0.76, "lower_mark_eV": -3.0, "upper_mark_eV": -0.2}, "Te 5s": {"electrons_per_atom": 1.7, "centre_eV": -11.62, "lower_mark_eV": -12.0, "upper_mark_eV": -10.6}, "Te 5p": {"electrons_per_atom": 4.6, "centre_eV": -3.25, "lower_mark_eV": -4.5, "upper_mark_eV": -2.2}}, "shares_within_0.3_eV_of_the_valence_band_top_percent": {"Pa 5f": 66, "Pa 6d": 23, "Te 5p": 4, "Sc 3d": 4, "the rest": 3}, "shares_within_0.3_eV_of_the_conduction_band_bottom_percent": {"Sc 3d": 36, "Pa 5f": 35, "Pa 6d": 19, "Te 5p": 5, "the rest": 5}, "shares_of_the_highest_filled_state_percent": {"Pa 6d": 63, "Pa 5f": 19, "Te 5p": 11, "Sc 3d": 1, "Te 5s": 1, "the rest": 6}, "shares_of_the_lowest_empty_state_percent": {"Sc 3d": 37, "Pa 5f": 29, "Pa 6d": 23, "Te 5p": 5, "the rest": 6}}, "structure": {"cell": {"a": 8.625, "c": 22.883}, "sites": [["Na", "3a", 0, 0, 0], ["Na", "9e", 0.5, 0, 0], ["Sc", "3b", 0, 0, 0.5], ["Pa", "9d", 0.5, 0, 0.5], ["Te", "6c", 0, 0, 0.2493], ["Te", "18h", 0.1596, 0.8404, 0.5788]], "relaxed_in": "r²SCAN+rVV10", "starting_structure": "a calculated one from the Alexandria database"}, "ground_state": {"method": "r²SCAN+rVV10", "program": "our DFT code", "energy_above_hull_meV_per_atom": 15, "magnetic_order": "antiferromagnetic"}, "notes_on_the_results": {"notes": ["Part of Pa 6d lies far down, among the s bands, which pull its lower mark down to −10.4 eV, and can pull its centre too, which comes out at −3.71 eV, so neither is given as a value.", "Part of Sc 3d lies far down, among the s bands, which pull its lower mark down to −6.9 eV, so that isn't given as a value.", "The remaining notes are on the crystal's structure and ground state.", "In r²SCAN+rVV10, a gap as narrow as this crystal's is often half the real one, or less."]}, "run_times": {"this_property": ["Our DFT code, r²SCAN+rVV10 single point with density of states (32 atoms, 5×5×5 k-mesh, 8×8×8 k-mesh for the density of states, spin-polarised): 21 min on 16 vCPUs (Intel Xeon)."]}}